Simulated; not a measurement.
{"title": "On fluorinated wurtzite ZnO(10-10), with 11.9 F per nm², one Zn atom takes 2 I in exchange for the surface's halide", "sort": "ligand exchange", "process": "A model of a step in thermal atomic layer etching. Materials and reagents are varied systematically, so this pair needn't be a known or workable etch.", "surface": "fluorinated wurtzite ZnO(10-10), with 11.9 F per nm². The reacting atom is one of the top Zn atoms, chosen for its bonds to F. It starts with 4 F and 1 O as neighbours, of which no F is terminal.", "notation": "Each energy is that of its equation's right side less the left, so it's negative where energy is released. What isn't in square brackets is a gas.", "series": [{"series": "On fluorides and fluorinated surfaces, a metal atom takes 2 I in exchange for the surface's halide", "what_changes": "the surface", "here": "fluorinated wurtzite ZnO(10-10), with 11.9 F per nm²"}, {"series": "On fluorinated wurtzite ZnO(10-10), with 11.9 F per nm², one Zn atom takes 2 of an anionic ligand in exchange for the surface's halide", "what_changes": "the ligand", "here": "I"}, {"series": "On fluorinated wurtzite ZnO(10-10), with 11.9 F per nm², one Zn atom takes one I after another", "what_changes": "their number", "here": 2}, {"series": "On fluorides and fluorinated surfaces, a metal atom takes as many I as its valence", "what_changes": "the surface", "here": "fluorinated wurtzite ZnO(10-10), with 11.9 F per nm²"}], "method": {"slab": "The slab was cut from the bulk crystal, with 4 bilayers, of which the lowest 2 are held. Some of the top layer's O were each exchanged for two F, at places that were sought with the learned potential PET-MAD and ranked in r²SCAN+rVV10. That layer is an oxyfluoride, with about a quarter of the F below the surface. Its back has the same ending, which is held too. For this record DFT relaxed all but the 72 held atoms of the slab's 144 (Zn₆₄O₄₈F₃₂), in a periodic cell of 12.23 by 12.23 Å at 116° (1.34 nm²) that is 32.5 Å high.", "dft": "Plane-wave PAW DFT in our DFT code, with a cutoff of 570 eV (around which the plane waves fade out), the Γ point alone, Gaussian smearing of 0.02 eV and a dipole correction. Each gas is one molecule in a box, at the same cutoff. Structures were converged on r²SCAN+rVV10's own forces, to 0.03 eV/Å unless a doubt says otherwise, by our optimiser, in which a learned potential only chooses the next point. Each energy is then a single point with a search for lower electronic states, magnetic ones included. The values in HSE06-D3(BJ), rev-vdW-DF2, RPBE and ωB97M-V are such single points on r²SCAN+rVV10's structures, and not those methods' own minima or saddles. RPBE has no dispersion term, so can put a state that dispersion binds, as it does a large adsorbed molecule, far too high.", "search": "Each changed surface was searched with the potential PET-MAD-S 1.6, learned from r²SCAN without spin, with D3(BJ) added, in 144 to 624 relaxations from random starts, short hot dynamics, ligands placed anew and hops of anions. Only forms in which every ligand is whole and bonded to the reacting atom, and no other metal atom has moved by over 1.6 Å, were counted. Those counts include a deeper search, from new starts and with more moves of anions, for the surface with 2 I on its Zn atom and 2 F fewer and the surface without its Zn atom and 2 F. The vacancy was also searched without the limit on moves, which gained 0.1 eV at most. Molecules' shapes and spins were searched with the learned potential OrbMol-v2. DFT relaxed the lowest one or few of each, and its own lowest is given. A lower form may exist."}, "known_errors": ["This sort missed our check against the temperatures at which chlorosilanes and TiCl₄ begin to etch fluoride powders, which tests only an order. Over 17 cases, the energy of an atom's whole removal from one flat face in r²SCAN+rVV10 put 28 of 38 like pairs (74%) in the measured order, where the mark was 75% and chance gives 50%. Those cases rest on seven slabs, and no other ligand or sort of surface was tested.", "A search with twice the effort and another seed led DFT to a form of one of the changed surfaces over 0.1 eV lower in 11 of 46 repeated cases (by up to 1.33 eV). Those repeats were made without any deeper search. On halides, slabs with 1.5 to 2.1 times the atoms changed 12 cases' energies by 0.076 eV on average (2.1% of their mean size), and by at most 0.22. VASP, on the same structures and where it found the same total moments, changed 26 cases' energies by 0.035 eV on average (1.3% of their mean size), and by at most 0.18. A finer k-mesh changed 24 cases' energies by 0.007 eV on average (0.2% of their mean size), and by at most 0.08.", "With two or more ligands on the atom, one search alone can miss a far lower form. ", "Molecules and crystals passed our check of the changes between like cases, against measured or tabulated enthalpies, which include the vibrations that these energies lack. r²SCAN+rVV10's mean errors, with their shares of the enthalpies' mean size, were 0.17 eV (5%) for 19 sublimations of halides, 0.10 eV (9%) for 13 gaseous dimers and adducts, 0.31 eV (33%) for 9 gas reactions that each exchange two to four F for Cl (half of it from InF₃ alone) and 0.33 eV (35%) for 4 reactions that form gaseous acetylacetonates. In the first two groups its values mostly lie above the enthalpies. On r²SCAN+rVV10's structures the four shares were 4, 8, 50 and 52% in HSE06-D3(BJ); 11, 10, 39 and 46% in rev-vdW-DF2; 43, 42, 41 and 53% in RPBE; 4, 5, 35 and 24% in ωB97M-V.", "Energies are electronic ones, extrapolated to no smearing, with no zero-point, thermal or entropy terms and no spin–orbit coupling. They hold for this slab and coverage, and the slab's size wasn't varied for this case.", "These are differences between minima. No barrier was calculated, nor any decomposition of the ligands, and each gas is the one written molecule, though some would condense or form larger ones."], "values": [{"quantity": "energy to take up the last ligand from its acid", "definition": "[the surface with 1 I on its Zn atom and 1 F fewer] + HI → [the surface with 2 I on its Zn atom and 2 F fewer] + HF", "eV": {"r²SCAN+rVV10": -0.83, "HSE06-D3(BJ)": -0.81, "RPBE": -0.07, "ωB97M-V": -0.82}}, {"quantity": "energy for the atom to leave with its ligands", "definition": "[the surface with 2 I on its Zn atom and 2 F fewer] → [the surface without its Zn atom and 2 F] + ZnI₂", "eV": {"r²SCAN+rVV10": 2.64, "HSE06-D3(BJ)": 2.47, "rev-vdW-DF2": 1.91, "ωB97M-V": 2.49}}, {"quantity": "energy for the atom to leave as its plain halide", "definition": "[the starting surface] → [the surface without its Zn atom and 2 F] + ZnF₂", "eV": {"r²SCAN+rVV10": 2.76, "HSE06-D3(BJ)": 2.6, "rev-vdW-DF2": 2.21, "RPBE": 1.41, "ωB97M-V": 2.68}, "agreement": "The 4 methods with dispersion agree on the sign, and span 0.55 eV, or 20% of r²SCAN+rVV10's value. RPBE, without dispersion, has the same sign as r²SCAN+rVV10."}, {"quantity": "energy of the whole removal from this site", "definition": "[the starting surface] + 2 HI → [the surface without its Zn atom and 2 F] + ZnI₂ + 2 HF", "eV": {"r²SCAN+rVV10": 0.93, "HSE06-D3(BJ)": 0.54, "rev-vdW-DF2": 0.51, "RPBE": -0.33, "ωB97M-V": 0.8}, "agreement": "The 4 methods with dispersion agree on the sign, and span 0.42 eV, or 45% of r²SCAN+rVV10's value. RPBE, without dispersion, has the opposite sign to r²SCAN+rVV10."}, {"quantity": "energy to take up the last ligand from another reagent", "definition": "[the surface with 1 I on its Zn atom and 1 F fewer] + SiI₄ → [the surface with 2 I on its Zn atom and 2 F fewer] + SiFI₃", "eV": {"r²SCAN+rVV10": -1.4, "HSE06-D3(BJ)": -1.19, "rev-vdW-DF2": -1.06, "ωB97M-V": -1.4}}, {"quantity": "energy of the whole removal from this site by that reagent", "definition": "[the starting surface] + 2 SiI₄ → [the surface without its Zn atom and 2 F] + ZnI₂ + 2 SiFI₃", "eV": {"r²SCAN+rVV10": -0.22, "HSE06-D3(BJ)": -0.21, "rev-vdW-DF2": -0.49, "RPBE": -1.3, "ωB97M-V": -0.35}, "agreement": "The 4 methods with dispersion agree on the sign, and span 0.28 eV, or 127% of r²SCAN+rVV10's value. RPBE, without dispersion, has the same sign as r²SCAN+rVV10."}], "notes": ["In the search for the surface with 2 I on its Zn atom and 2 F fewer, the learned potential met a form 0.15 eV below its own lowest, in which a ligand was no longer bonded to the reacting atom, and which DFT didn't calculate. That form was passed over, so the state may be metastable.", "With 2 I, 1 of the surface's own O has changed site. That state's energy includes this, on which the methods can differ much.", "With 2 I, the Zn atom has moved 4.2 Å from its site, and is already partly removed.", "Around the vacancy, 1 of the surface's own O has changed site. That state's energy includes this, on which the methods can differ much."], "states": {"about": "All of these are r²SCAN+rVV10's, unless a key names another method. An atom's number is its place in the cell, and a bonded neighbour is any atom within about 1.3 times the sum of the covalent radii. A slab's gap and edges are those of the whole thin slab at its k-points, surface states and underside included, so they aren't the material's own. Where a molecule has no bound empty level, its LUMO is a state of its box. The dipole is the whole cell's, and is positive where its positive end is on top. Numbers differ from state to state. Positions are those of the reacting atom, its ligands and their bonded neighbours, or of the atoms around a vacancy, with the vacuum along +z.", "each": [{"state": "the starting surface", "formula": "Zn₆₄O₄₈F₃₂", "bonded_neighbours_Å": {"Zn131": "F139 1.92, F144 1.94, F122 2.08, F107 2.23, O117 2.01"}, "bonds_that_tie_it_to_the_surface_Å": {"Zn131": [1.92, 1.94, 2.01, 2.08, 2.23]}, "bader_charges_e": {"Zn131": 1.46}, "gap_eV": {"r²SCAN+rVV10": 1.79, "HSE06-D3(BJ)": 3.08}, "band_edges_from_the_vacuum_eV": {"r²SCAN+rVV10": {"highest_filled": -7.93, "lowest_empty": -6.14}, "HSE06-D3(BJ)": {"highest_filled": -8.88, "lowest_empty": -5.8}}, "dipole_e_Å": -0.04, "positions_Å": "F107 -1.09 4.79 15.83; O117 0.61 7.13 16.27; F122 1.87 4.48 16.88; Zn131 0.19 5.58 17.47; F139 -0.90 4.21 18.26; F144 0.99 6.71 18.82"}, {"state": "the surface with 1 I on its Zn atom and 1 F fewer", "formula": "Zn₆₄O₄₈IF₃₁", "other_starts_relaxed_by_dft_lie_higher_by_eV": [0.08], "bonded_neighbours_Å": {"Zn131": "F143 1.95, F122 2.07, O117 1.98, I144 2.56"}, "bonds_that_tie_it_to_the_surface_Å": {"Zn131": [1.95, 1.98, 2.07]}, "ligands'_bonds_to_metal_atoms_Å": ["I: I144–Zn131 2.56, I144–Zn136 2.58"], "rise_from_its_starting_place_Å": 0.07, "bader_charges_e": {"Zn131": 1.27, "I144": -0.32}, "gap_eV": {"r²SCAN+rVV10": 1.67, "HSE06-D3(BJ)": 2.68}, "dipole_e_Å": 0.06}, {"state": "the surface with 2 I on its Zn atom and 2 F fewer", "formula": "Zn₆₄O₄₈I₂F₃₀", "other_starts_relaxed_by_dft_lie_higher_by_eV": [0.04, 0.37, 0.76], "bonded_neighbours_Å": {"Zn131": "O126 1.97, F138 1.98, I144 2.58, I143 2.61"}, "bonds_that_tie_it_to_the_surface_Å": {"Zn131": [1.97, 1.98]}, "ligands'_bonds_to_metal_atoms_Å": ["I: I143–Zn129 2.92, I143–Zn131 2.61, I143–Zn134 2.88", "I: I144–Zn130 2.94, I144–Zn131 2.58, I144–Zn133 2.94"], "rise_from_its_starting_place_Å": 1.39, "bader_charges_e": {"Zn131": 1.09, "I143": -0.4, "I144": -0.4, "sum over the ligands": -0.8}, "gap_eV": {"r²SCAN+rVV10": 1.85, "HSE06-D3(BJ)": 3.13}, "band_edges_from_the_vacuum_eV": {"r²SCAN+rVV10": {"highest_filled": -7.0, "lowest_empty": -5.15}, "HSE06-D3(BJ)": {"highest_filled": -7.89, "lowest_empty": -4.77}}, "dipole_e_Å": 0.7, "positions_Å": "O126 -0.83 9.99 16.99; Zn129 -4.29 8.40 17.45; Zn130 3.49 11.10 17.34; Zn131 -0.46 9.51 18.86; Zn133 2.05 8.33 17.43; Zn134 -2.47 11.04 17.27; F138 0.27 7.79 18.20; I143 -2.91 9.61 19.73; I144 1.89 10.24 19.65"}, {"state": "HI", "formula": "HI", "bonded_neighbours_Å": {"H1": "I2 1.61"}, "bader_charges_e": {"H1": -0.06, "I2": 0.06}}, {"state": "HF", "formula": "HF", "bonded_neighbours_Å": {"H1": "F2 0.92"}, "bader_charges_e": {"H1": 0.72, "F2": -0.72}}, {"state": "the surface without its Zn atom and 2 F", "formula": "Zn₆₃O₄₈F₃₀", "other_starts_relaxed_by_dft_lie_higher_by_eV": [0.12, 0.54, 0.57], "bonded_neighbours_Å": {"F141": "Zn113 2.04, Zn101 2.05, Zn132 2.16", "F122": "Zn110 1.92, Zn115 1.98", "Zn113": "O126 1.84, O97 1.94, F124 1.99, F141 2.04", "Zn112": "O127 1.84, O95 1.94, F124 1.99, F106 2.04", "Zn101": "O99 1.93, O79 1.94, O76 1.96, F141 2.05", "Zn135": "O128 1.86, O120 1.96, F139 1.93, F106 2.23", "Zn91": "O78 1.94, O96 1.94, O76 1.95, F106 2.04", "O117": "Zn90 1.93, Zn109 1.94, Zn132 1.97, Zn130 2.05"}, "gap_eV": {"r²SCAN+rVV10": 1.8, "HSE06-D3(BJ)": 3.09}, "dipole_e_Å": 0.03, "positions_Å": "Zn91 -0.54 4.08 14.19; Zn101 1.22 6.85 14.25; Zn112 -2.98 5.39 16.13; Zn113 -1.09 8.41 16.19; O117 2.30 10.07 16.04; F122 2.46 4.15 17.10; Zn135 -1.55 2.36 17.23; F141 0.70 7.43 16.14"}, {"state": "ZnI₂", "formula": "ZnI₂", "bonded_neighbours_Å": {"Zn1": "I3 2.38, I2 2.38"}, "bader_charges_e": {"Zn1": 0.74, "I2": -0.37, "I3": -0.37}, "homo_lumo_gap_eV": {"r²SCAN+rVV10": 4.66, "HSE06-D3(BJ)": 5.29}, "positions_Å": "Zn1 8.01 8.50 8.00; I2 9.23 10.54 8.07; I3 6.78 6.46 7.93"}, {"state": "ZnF₂", "formula": "ZnF₂", "bonded_neighbours_Å": {"Zn1": "F3 1.71, F2 1.71"}, "bader_charges_e": {"Zn1": 1.36, "F3": -0.68}}, {"state": "SiI₄", "formula": "SiI₄", "bonded_neighbours_Å": {"Si1": "I5 2.44, I3 2.44, I2 2.44, I4 2.44"}, "bader_charges_e": {"Si1": 2.04, "I5": -0.51}}, {"state": "SiFI₃", "formula": "SiI₃F", "bonded_neighbours_Å": {"Si1": "F2 1.58, I5 2.42, I3 2.42, I4 2.42"}, "bader_charges_e": {"Si1": 2.5, "F2": -0.87, "I5": -0.54}}]}, "run_times": ["r²SCAN+rVV10 relaxation in our DFT code, with the learned potential PET-MAD choosing the steps, 14 runs (141 to 144 atoms): 41 to 128 s each on 16 vCPUs (AMD EPYC, Intel Xeon, Intel Xeon 6975P-C).", "r²SCAN+rVV10 single point in our DFT code, with a search for lower electronic states, 14 runs (141 to 144 atoms): 67 to 132 s each on 16 vCPUs (AMD EPYC, Intel Xeon 6975P-C).", "search for low forms with the learned potential PET-MAD and D3(BJ), 8 runs (141 to 144 atoms): 805 to 4,819 s each on 16 vCPUs (AMD EPYC, Intel Xeon).", "search for low forms with the learned potential PET-MAD and D3(BJ) (144 atoms): 1,918 s on 32 vCPUs (AMD EPYC).", "rev-vdW-DF2 single point in our DFT code, with a search for lower electronic states, 5 runs (141 to 144 atoms): 48 to 108 s each on 16 vCPUs (AMD EPYC, Intel Xeon, Intel Xeon 6975P-C).", "RPBE single point in our DFT code, with a search for lower electronic states, 5 runs (141 to 144 atoms): 33 to 76 s each on 16 vCPUs (AMD EPYC, AMD EPYC 9R45, Intel Xeon).", "HSE06-D3(BJ) single point in our DFT code, with a search for lower electronic states, 2 runs (144 atoms): 15 to 17 s each on one H200.", "ωB97M-V single point in our DFT code, with a search for lower electronic states (144 atoms): 29 s on one H200.", "ωB97M-V single point in our DFT code, with a search for lower electronic states (144 atoms): 36 s on one H100.", "HSE06-D3(BJ) single point in our DFT code, with a search for lower electronic states, 3 runs (141 to 144 atoms): 345 to 711 s each on 16 vCPUs (AMD EPYC, Intel Xeon).", "ωB97M-V single point in our DFT code, with a search for lower electronic states, 3 runs (141 to 144 atoms): 937 to 2,656 s each on 16 vCPUs (AMD EPYC, AMD EPYC 9755).", "search for a molecule's low forms with the learned potential OrbMol-v2, 6 runs (2 to 5 atoms): 9 to 16 s each on 8 vCPUs (AMD EPYC, Intel Xeon).", "r²SCAN+rVV10 relaxation of a molecule in our DFT code, with the learned potential OrbMol-v2 choosing the steps, 6 runs (2 to 5 atoms): 12 to 59 s each on 16 vCPUs (AMD EPYC, Intel Xeon).", "r²SCAN+rVV10 single point of a molecule in our DFT code, with a search for lower electronic states, 6 runs (2 to 5 atoms): 30 to 56 s each on 8 vCPUs (AMD EPYC).", "rev-vdW-DF2 single point of a molecule in our DFT code, with a search for lower electronic states, 6 runs (2 to 5 atoms): 16 to 46 s each on 8 vCPUs (AMD EPYC).", "RPBE single point of a molecule in our DFT code, with a search for lower electronic states, 6 runs (2 to 5 atoms): 9 to 20 s each on 8 vCPUs (AMD EPYC).", "HSE06-D3(BJ) single point of a molecule in our DFT code, with a search for lower electronic states, 3 runs (2 to 3 atoms): 19 to 23 s each on 8 vCPUs (AMD EPYC).", "ωB97M-V single point of a molecule in our DFT code, with a search for lower electronic states, 3 runs (2 to 3 atoms): 60 to 90 s each on 8 vCPUs (AMD EPYC).", "HSE06-D3(BJ) single point of a molecule in our DFT code, with a search for lower electronic states, 3 runs (3 to 5 atoms): 8 to 17 s each on one H200.", "ωB97M-V single point of a molecule in our DFT code, with a search for lower electronic states, 3 runs (3 to 5 atoms): 14 to 20 s each on one H200."]}